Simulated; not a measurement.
{"formula": "Ba6BiB3S12", "space_group": "P2_1/c", "property": "the gap and the moments in a hybrid functional", "method": {"name": "a hybrid functional, starting from the crystal as relaxed in r²SCAN+rVV10", "program": "dft", "settings": {"hybrid": "r2SCAN0"}, "run_in": "r²SCAN0", "as_run": ["The DFT code calculated the crystal as relaxed in r²SCAN+rVV10, with no atom moved, in r²SCAN0, which has 25% exact exchange at every range, with the rest of exchange and correlation from r²SCAN."], "in_general": "Bands and any moments are made self-consistent in the hybrid from the ground state's magnetic order, with atoms held and without spin–orbit coupling. The less a crystal screens, the more exact exchange it needs. In our tests against 125 nonmagnetic solids' measured gaps, HSE06 was mostly nearer where PBE0 gave under 5 eV, which averaged 0.5 too wide. PBE0 was nearer above. Beyond 6.5 eV both fell short. The DFT code gives the levels and the moments, and our own scripts find the band edges among them.", "caveats": ["Spin–orbit coupling, which is left out, may narrow this gap. In our tests on 266 insulators with bismuth, pooled over methods from PBE and r²SCAN to hybrids and G₀W₀, it took 0.45 eV off the gap in the median, and up to 1.7."]}, "notes": ["The DFT code calculated the crystal as relaxed in r²SCAN+rVV10, with no atom moved, in r²SCAN0, which has 25% exact exchange at every range, with the rest of exchange and correlation from r²SCAN."], "structure": {"cell": {"a": 12.902, "b": 21.126, "c": 8.367, "beta": 101.57}, "sites": [["Ba", "4e", 0.0115, 0.158, 0.3689], ["Ba", "4e", 0.109, 0.6324, 0.6601], ["Ba", "4e", 0.2638, 0.0822, 0.0638], ["Ba", "4e", 0.2694, 0.0125, 0.5518], ["Ba", "4e", 0.3678, 0.638, 0.4065], ["Ba", "4e", 0.4849, 0.6665, 0.9723], ["Bi", "4e", 0.2604, 0.2451, 0.7392], ["B", "4e", 0.0573, 0.0061, 0.7694], ["B", "4e", 0.2365, 0.7203, 0.0293], ["B", "4e", 0.4711, 0.5316, 0.7339], ["S", "4e", 0.0783, 0.0185, 0.2401], ["S", "4e", 0.0931, 0.0853, 0.7101], ["S", "4e", 0.1104, 0.205, 0.0253], ["S", "4e", 0.1335, 0.7379, 0.3938], ["S", "4e", 0.1653, 0.5477, 0.3485], ["S", "4e", 0.2296, 0.6346, 0.0339], ["S", "4e", 0.2631, 0.1533, 0.4225], ["S", "4e", 0.3365, 0.5571, 0.732], ["S", "4e", 0.3462, 0.7401, 0.6617], ["S", "4e", 0.4093, 0.2061, 0.1149], ["S", "4e", 0.4342, 0.0886, 0.8154], ["S", "4e", 0.4943, 0.5493, 0.206]], "relaxed_in": "r²SCAN+rVV10", "starting_structure": "a measured one from the Crystallography Open Database"}, "values": {"band_gap_by_r²SCAN0_in_eV": 4.38}, "notes_on_the_results": {"notes": ["Band gap (r²SCAN0): 4.38 eV, direct, at a point near k = (0.15, 0, −0.12). The valence bands are as high at a point near k = (0.09, 0, −0.27), to within 0.01 eV. Spin–orbit coupling, which is left out, may narrow this gap. In our tests on 266 insulators with bismuth, pooled over methods from PBE and r²SCAN to hybrids and G₀W₀, it took 0.45 eV off the gap in the median, and up to 1.7. r²SCAN+rVV10's own gap is 2.86 eV, and direct. Here k is in the reciprocal axes of the conventional cell."]}, "run_times": {"this_calculation": ["r²SCAN0 single point with band energies (88 atoms, 3 k-points, bands at 3 k-points): 4.7 min on 32 vCPUs (AMD EPYC)."]}}